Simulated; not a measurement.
{"property": "hyperfine couplings of a paramagnetic defect, as ESR and ENDOR would see them", "host": "rock-salt MgO", "formula": "MgO", "defect": "N on a site of O next to Na on a site of Mg", "symbol": "N_O–Na_Mg", "charge": -1, "spin_S": "1/2", "method": "Every coupling is calculated by DFT, and not measured, in the plane-wave PAW program VASP 6.6.1 (a patched build), with the tensors as in Szász, Hornos, Marsman and Gali (Phys. Rev. B 88, 075202). Each is under its method's name: the screened hybrid HSE06; DD-PBE0, an unscreened hybrid with a share of 1/ε∞ = 0.333 of exact exchange (with ε∞ from r²SCAN in our DFT code); the meta-GGA r²SCAN; or the GGA PBEsol. With less exact exchange a trapped carrier tends to spread further. The cell has 160 sites, on r²SCAN's lattice from our DFT code, with the Γ point alone, a cutoff of 405 eV and the PAW files Mg_pv, N, Na_pv and O. The starting structure and the spin came from an earlier search over sites, shapes and spins, in r²SCAN and HSE06 in our DFT code. HSE06 relaxed it at that spin, aiming at forces under 0.05 eV/Å. Each method was then made self-consistent at that one structure and spin, from HSE06's orbitals. The contact term includes VASP's perturbative term for the core's polarisation at N and O, which VASP finds with a GGA's potential in every method. It leaves out the frozen core's polarisation at Mg and Na. The calculation is scalar-relativistic, with no spin–orbit coupling, and so has no g shift and no orbital term. It has no vibrations either. Nuclear spins, moments and abundances are from EasySpin's table, after Stone (IAEA INDC(NDS)-0658 and 0650).", "lab_check": "For nuclei other than transition-metal guests' own, the method passed its check against 73 measured couplings of 45 centres: HSE06's median error in a coupling's size was 7%, with 65 within 30%. DD-PBE0's was 7%, r²SCAN's 10% and PBEsol's 19%. HSE06's median error in 16 measured quadrupole couplings' sizes was 8%, and 58 of 71 centres had the point group of their source's model. Signs weren't checked, and many of the measured values were read from abstracts or from others' tables. Another 8 measured centres have no finished calculation.", "known_error": "In tests in HSE06 on a few centres, the largest coupling of the atom with the most spin changed by up to 7% in a cell twice as large (5 centres, in SiC, AlN, Si₃N₄ and HfO₂), by up to 3% with a higher cutoff and finer grids (9 centres), and by under 1% when relaxed further (10). In the first two of those tests, weaker couplings changed by up to 11% and 6%. All of those were at the Γ point. For five more centres in smaller cells of InGaZnO₄, In₂O₃ and ZnO, three of them at a mean-value point, the higher cutoff and finer grids changed none by over 4%. In narrower gaps the spin reaches further, and the errors are larger: for Se⁺ in Si, in PBEsol, 512 sites on a mesh changed the nearest Si's coupling by about 20%, and a weaker one by over a factor of two. Each PAW file was tested on a few small radicals or free ions, against all-electron X2C in PySCF in the same functional, with the coupling's operator by our own code. Each isotope below has VASP's error in a for the worst test with s-like spin, and for the worst with pure p or d spin, whose a comes from polarisation alone, where there was such a test. Those errors are percentages of the all-electron HSE06 value, and a positive one lies on the side away from zero. With p or d spin, much of r²SCAN's and PBEsol's difference from HSE06 in a is this error in the core's treatment, so b and the atoms' spins compare the functionals more fairly. The field gradients weren't tested in that way. Quadrupole couplings of B, Zn, Ga, Ge and In may be somewhat off. Searching 61 defects again, with three times the random moves, found a lower state at 7 of their 183 stable charges (4%).", "definitions": "Couplings are for H = S·A·I, with the state's whole spin S, and include the sign of the isotope's magnetic moment. The isotropic part a is the contact term. The axial part b is half of the dipolar principal value of largest size, so an axial tensor has a + 2b along its axis and a − b across it. At g = 2, 28.0 MHz splits a line by 1 mT. Vzz is the electric field gradient's principal value of largest size, and η is |Vxx − Vyy|/|Vzz|. In the methods other than HSE06, b and Vzz are from the principal values whose axes lie nearest to HSE06's. An atom's spin is the net spin, in electrons, of all the space that is nearer to it than to any other atom, so a vacancy's is shared among its neighbours. The parts by angular momentum are those within its PAW sphere, which misses much of a diffuse orbital and can take in some of a neighbour's. Places are in Å from the defect's middle. They and the axes are in the Cartesian frame of the primitive cell below. A small v is a vacancy.", "structure_in_HSE06": {"in_words": "One Na lies on a 6-fold site of Mg, with 5 O at 2.19 to 2.22 Å and 1 N at 2.21 Å. One N lies on a 6-fold site of O, with 5 Mg at 2.10 to 2.12 Å and 1 Na at 2.21 Å. Those two atoms are 2.21 Å apart.", "atoms_as_element_x_y_z_spin": ["Na 0.00 1.10 0.00 0.03", "N 0.00 -1.10 0.00 0.82", "Mg 0.00 -3.21 0.00 0.05", "Mg -2.11 -1.02 0.00 0.00", "Mg 0.00 -1.02 2.11 0.00", "Mg 0.00 -1.02 -2.12 0.00", "Mg 2.12 -1.02 0.00 0.00", "O 0.00 3.29 0.00 0.00", "O 0.00 1.07 -2.22 0.01", "O -2.22 1.07 0.00 0.01", "O 0.00 1.07 2.22 0.01", "O 2.22 1.07 0.00 0.01", "Mg -2.08 3.15 0.00 0.00", "Mg 0.00 3.15 -2.09 0.00", "Mg 0.00 3.15 2.09 0.00", "Mg 2.09 3.15 0.00 0.00", "O -2.11 -3.16 0.00 0.02", "O 0.00 -3.16 2.11 0.02"]}, "spin_on_all_atoms_by_element": {"HSE06": {"Mg": 0.04, "N": 0.82, "Na": 0.04, "O": 0.1}, "DD-PBE0": {"Mg": 0.04, "N": 0.83, "Na": 0.04, "O": 0.09}, "r²SCAN": {"Mg": 0.04, "N": 0.81, "Na": 0.03, "O": 0.12}, "PBEsol": {"Mg": 0.04, "N": 0.75, "Na": 0.03, "O": 0.18}}, "isotopes": {"¹⁴N": {"I": "1", "γ/2π_MHz/T": 3.078, "Q_barn": 0.02044, "natural_abundance_percent": 99.632, "tests_on_radicals": {"with s-like spin": {"all_electron_a_in_HSE06_MHz": 127, "VASP's_error_percent": {"HSE06": 2, "r²SCAN": 13, "PBEsol": 5}}, "with pure p spin": {"all_electron_a_in_HSE06_MHz": 26.2, "VASP's_error_percent": {"HSE06": 6, "r²SCAN": 67, "PBEsol": 22}}, "VASP's_error_in_b_in_HSE06_percent": 3}}, "²³Na": {"I": "3/2", "γ/2π_MHz/T": 11.269, "Q_barn": 0.104, "natural_abundance_percent": 100.0, "tests_on_radicals": {"with s-like spin": {"all_electron_a_in_HSE06_MHz": 877, "VASP's_error_percent": {"HSE06": -3, "r²SCAN": -13, "PBEsol": -3}}}}, "²⁵Mg": {"I": "5/2", "γ/2π_MHz/T": -2.608, "Q_barn": 0.199, "natural_abundance_percent": 10.0, "tests_on_radicals": {"with s-like spin": {"all_electron_a_in_HSE06_MHz": -177, "VASP's_error_percent": {"HSE06": 0, "r²SCAN": -6, "PBEsol": 0}}, "VASP's_error_in_b_in_HSE06_percent": 1}}, "¹⁷O": {"I": "5/2", "γ/2π_MHz/T": -5.774, "Q_barn": -0.0256, "natural_abundance_percent": 0.038, "tests_on_radicals": {"with s-like spin": {"all_electron_a_in_HSE06_MHz": -275, "VASP's_error_percent": {"HSE06": 3, "r²SCAN": 15, "PBEsol": 6}}, "with pure p spin": {"all_electron_a_in_HSE06_MHz": -58.8, "VASP's_error_percent": {"HSE06": 5, "r²SCAN": 69, "PBEsol": 19}}, "VASP's_error_in_b_in_HSE06_percent": 2}}}, "about_the_shells": "No symmetry was imposed on the runs. The approximate point group has those of the crystal's operations that keep the nearby atoms within 0.07 Å (0.2 Å in a flexible network, if its bonds match), and the main spins and their couplings within 15%, in HSE06 or on a mesh if one was run. Spins and tensors are averaged over it, since the supercell and its k-point often have less symmetry than the defect. Where they split like nuclei by more than that, the group found is too low. A shell is the nuclei of one element that lie about as far from the defect's middle and whose principal values match within about 5% of the largest, by symmetry or by chance. Its values are their mean, and its place, neighbours and axis are those of one of them. Only the defect's own atoms, those with the most spin and the most strongly coupled are given, and none that lies nearly as close to the defect's image in the next cell. The values are for one frozen structure, whose spin can be gathered on fewer atoms than ESR finds. A real centre that hops or tunnels between like distortions shows their average, and one on another of the host's sites may differ.", "approximate_point_group": "C4v", "shells": [{"nucleus": "¹⁴N", "count": 1, "role": "the defect's own and the one with the most spin in HSE06", "place_Å": "0.00 -1.10 0.00", "neighbours": "5 Mg at 2.10 to 2.12 Å and 1 Na at 2.21 Å", "spin_on_each_atom": {"HSE06": 0.817, "DD-PBE0": 0.828, "r²SCAN": 0.805, "PBEsol": 0.749}, "spin_in_its_sphere_in_HSE06": {"s": 0.016, "p": 0.523}, "isotropic_a_MHz": {"HSE06": 14.5, "DD-PBE0": 15.3, "r²SCAN": 38.5, "PBEsol": 13.7}, "core's_part_of_a_in_HSE06_MHz": -36.5, "axial_b_MHz": {"HSE06": 37.4, "DD-PBE0": 37.7, "r²SCAN": 37.5, "PBEsol": 34.1}, "principal_values_in_HSE06_MHz": [89.3, -22.9, -22.9], "axis_of_b_in_HSE06": "0.00 1.00 0.00", "quadrupole_coupling_eQVzz/h_MHz": {"HSE06": 6.74, "DD-PBE0": 6.81, "r²SCAN": 6.64, "PBEsol": 6.15}, "η_in_HSE06": 0.0}, {"nucleus": "²³Na", "count": 1, "role": "the defect's own", "place_Å": "0.00 1.10 0.00", "from_the_nearest_atom_with_the_most_spin_Å": 2.21, "neighbours": "5 O at 2.19 to 2.22 Å and 1 N at 2.21 Å", "spin_on_each_atom": {"HSE06": 0.035, "DD-PBE0": 0.035, "r²SCAN": 0.033, "PBEsol": 0.031}, "spin_in_its_sphere_in_HSE06": {"s": 0.004, "p": 0.009}, "isotropic_a_MHz": {"HSE06": 32.0, "DD-PBE0": 34.2, "r²SCAN": 26.3, "PBEsol": 22.6}, "axial_b_MHz": {"HSE06": 10.8, "DD-PBE0": 10.9, "r²SCAN": 10.8, "PBEsol": 10.0}, "principal_values_in_HSE06_MHz": [53.7, 21.2, 21.2], "axis_of_b_in_HSE06": "0.00 1.00 0.00", "quadrupole_coupling_eQVzz/h_MHz": {"HSE06": 1.7, "DD-PBE0": 1.77, "r²SCAN": 1.57, "PBEsol": 1.24}, "η_in_HSE06": 0.0}, {"nucleus": "²⁵Mg", "count": 1, "place_Å": "0.00 -3.21 0.00", "from_the_nearest_atom_with_the_most_spin_Å": 2.1, "neighbours": "5 O at 2.05 to 2.11 Å and 1 N at 2.10 Å", "spin_on_each_atom": {"HSE06": 0.051, "DD-PBE0": 0.052, "r²SCAN": 0.049, "PBEsol": 0.046}, "spin_in_its_sphere_in_HSE06": {"s": 0.006, "p": 0.011, "d": 0.007}, "isotropic_a_MHz": {"HSE06": -12.9, "DD-PBE0": -13.6, "r²SCAN": -11.2, "PBEsol": -10.5}, "axial_b_MHz": {"HSE06": -2.67, "DD-PBE0": -2.7, "r²SCAN": -2.71, "PBEsol": -2.35}, "principal_values_in_HSE06_MHz": [-18.2, -10.2, -10.2], "axis_of_b_in_HSE06": "0.00 1.00 0.00", "quadrupole_coupling_eQVzz/h_MHz": {"HSE06": 0.95, "DD-PBE0": 1.16, "r²SCAN": 0.52, "PBEsol": -0.13}}, {"nucleus": "¹⁷O", "count": 4, "place_Å": "0.00 -3.16 2.11", "from_the_nearest_atom_with_the_most_spin_Å": 2.94, "neighbours": "6 Mg at 2.09 to 2.14 Å", "spin_on_each_atom": {"HSE06": 0.016, "DD-PBE0": 0.014, "r²SCAN": 0.018, "PBEsol": 0.024}, "spin_in_its_sphere_in_HSE06": {"s": 0.001, "p": 0.014}, "isotropic_a_MHz": {"HSE06": -4.81, "DD-PBE0": -5.07, "r²SCAN": -5.51, "PBEsol": -3.4}, "core's_part_of_a_in_HSE06_MHz": 2.28, "axial_b_MHz": {"HSE06": -3.08, "DD-PBE0": -2.85, "r²SCAN": -3.48, "PBEsol": -4.14}, "principal_values_in_HSE06_MHz": [-11.0, -1.74, -1.72], "axis_of_b_in_HSE06": "0.00 -0.63 0.78", "quadrupole_coupling_eQVzz/h_MHz": {"HSE06": -0.14, "DD-PBE0": -0.15, "r²SCAN": -0.13, "PBEsol": -0.11}, "η_in_HSE06": 0.21}, {"nucleus": "¹⁷O", "count": 4, "place_Å": "2.22 1.07 0.00", "from_the_nearest_atom_with_the_most_spin_Å": 3.11, "neighbours": "5 Mg at 2.00 to 2.09 Å and 1 Na at 2.22 Å", "spin_on_each_atom": {"HSE06": 0.01, "DD-PBE0": 0.009, "r²SCAN": 0.012, "PBEsol": 0.018}, "spin_in_its_sphere_in_HSE06": {"p": 0.009}, "isotropic_a_MHz": {"HSE06": -2.8, "DD-PBE0": -2.96, "r²SCAN": -3.25, "PBEsol": -1.88}, "core's_part_of_a_in_HSE06_MHz": 1.47, "axial_b_MHz": {"HSE06": -2.06, "DD-PBE0": -1.88, "r²SCAN": -2.42, "PBEsol": -3.05}, "principal_values_in_HSE06_MHz": [-6.92, -0.75, -0.74], "axis_of_b_in_HSE06": "0.78 0.63 0.00", "quadrupole_coupling_eQVzz/h_MHz": {"HSE06": 1.26, "DD-PBE0": 1.27, "r²SCAN": 1.25, "PBEsol": 1.17}, "η_in_HSE06": 0.0}, {"nucleus": "²⁵Mg", "count": 4, "place_Å": "2.12 -1.02 0.00", "from_the_nearest_atom_with_the_most_spin_Å": 2.12, "neighbours": "5 O at 2.09 to 2.14 Å and 1 N at 2.12 Å", "spin_on_each_atom": {"HSE06": -0.002, "DD-PBE0": -0.002, "r²SCAN": -0.003, "PBEsol": -0.002}, "spin_in_its_sphere_in_HSE06": {"s": -0.002, "p": -0.002}, "isotropic_a_MHz": {"HSE06": 3.52, "DD-PBE0": 3.58, "r²SCAN": 3.59, "PBEsol": 3.49}, "axial_b_MHz": {"HSE06": -0.2, "DD-PBE0": -0.2, "r²SCAN": -0.17, "PBEsol": -0.2}, "principal_values_in_HSE06_MHz": [3.77, 3.67, 3.11], "axis_of_b_in_HSE06": "0.99 -0.11 0.00", "quadrupole_coupling_eQVzz/h_MHz": {"HSE06": -5.42, "DD-PBE0": -5.4, "r²SCAN": -5.71, "PBEsol": -5.43}, "η_in_HSE06": 0.27}, {"nucleus": "¹⁷O", "count": 4, "place_Å": "-2.13 -1.04 2.13", "from_the_nearest_atom_with_the_most_spin_Å": 3.01, "neighbours": "6 Mg at 2.08 to 2.13 Å", "spin_on_each_atom": {"HSE06": -0.001, "DD-PBE0": -0.001, "r²SCAN": -0.002, "PBEsol": -0.002}, "spin_in_its_sphere_in_HSE06": {"p": -0.001}, "isotropic_a_MHz": {"HSE06": 1.74, "DD-PBE0": 1.77, "r²SCAN": 2.05, "PBEsol": 1.85}, "core's_part_of_a_in_HSE06_MHz": -0.13, "axial_b_MHz": {"HSE06": -0.16, "DD-PBE0": -0.15, "r²SCAN": -0.14, "PBEsol": -0.17}, "principal_values_in_HSE06_MHz": [1.94, 1.85, 1.42], "axis_of_b_in_HSE06": "-0.69 -0.19 0.69", "quadrupole_coupling_eQVzz/h_MHz": {"HSE06": 0.34, "DD-PBE0": 0.34, "r²SCAN": 0.36, "PBEsol": 0.37}, "η_in_HSE06": 0.12}], "agreement_between_methods": {"about": "Each is against HSE06. The overlap is 1 − Σ|s − s′|/Σ(|s| + |s′|) over all atoms, and is 1 where their spins are the same. The counts and the mean are over the shells above that have a principal value of 5 MHz or more in HSE06, and the mean is of the changes' sizes, in the principal value whose axis lies nearest to that of HSE06's largest.", "DD-PBE0": {"overlap_of_the_atoms'_spins": 0.99, "shells_with_the_same_sign_of_a": "5 of 5", "same_strongest_shell": true, "mean_change_in_the_largest_principal_value_percent": 3}, "r²SCAN": {"overlap_of_the_atoms'_spins": 0.98, "shells_with_the_same_sign_of_a": "5 of 5", "same_strongest_shell": true, "mean_change_in_the_largest_principal_value_percent": 15}, "PBEsol": {"overlap_of_the_atoms'_spins": 0.92, "shells_with_the_same_sign_of_a": "5 of 5", "same_strongest_shell": true, "mean_change_in_the_largest_principal_value_percent": 13}}, "host_crystal": {"space_group": "Fm-3m", "primitive_cell_Å": ["2.1019 -2.1019 0.0000", "-2.1019 0.0000 -2.1019", "2.1019 2.1019 0.0000"], "supercell_matrix": [[1, 4, 5], [-1, -2, 3], [3, -2, -1]], "nearest_image_Å": 12.6}, "run_times": ["a rough start in PBEsol or PBEsol+U, an HSE06 relaxation, and the couplings in HSE06 and then in the three other methods, in VASP (160 atoms): 2,387 s on 16 vCPUs (Intel Xeon)."]}